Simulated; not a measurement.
{"material": "TiIr₃ on AlN(10-10)", "family": "contacts to nitride semiconductors", "design": {"semiconductor": "AlN", "face": "(10-10)", "contact": "TiIr3"}, "name": "TiIr₃ on AlN(10-10)", "semiconductor": "AlN", "semiconductor_face": "(10-10)", "contact": "TiIr3", "contact_structure": "relaxed from COD 1523588", "contact_space_group": "Pm-3m", "spin": "none, so any magnetic order is left out", "terminating_element": null, "segregated_element": null, "method": "Periodic cells of alternating semiconductor and contact, each with two interfaces and its own orientation of the contact, which takes the strain. The learned potential PET-MAD chose each cell's endings and arrangement. Our DFT code then relaxed all but the semiconductor's middle in r²SCAN (PAW, 480 eV). A barrier joins r²SCAN's Fermi level to the bulk's HSE06 band edges through the electrostatic potential in that middle, with spin–orbit coupling in the valence edge. It and the interface energy are means of the cell's two interfaces. The interface energy is against the bulk semiconductor and the strained contact, whose strain energy is the learned potential's, at the chemical potentials given, which are in the middle of any range that is left free, and against the pure element for any added atoms. That with no reservoir has each cell at the potentials that favour it least, of those that the two crystals allow. A relaxation has settled once its forces are under 0.12 eV/Å and the next step promises under 0.03 eV, or once they are under 0.35 eV/Å and two steps have gained under 0.03 eV.", "check_against_measurements": {"summary": "This method failed its comparison with measurements on such contacts. Against published electron barriers of 13 contacts on GaN and AlN, it was 1.16 eV off (root mean square), though studies of n-type and p-type layers differ by more than that among themselves. Within one study, the difference between two contacts was 1.00 eV off, which is worse than the 0.42 eV of predicting none. AlGaN₂, BN, most compounds and interface energies are unchecked. That comparison came before the search was made to favour stoichiometric faces, and a rerun of most of its cases was still worse than predicting none. The calculated gaps of GaN and AlN are 3.15 and 5.61 eV, against a measured 3.43 (Liu et al., MRS Proceedings) and 6.02 (Physical Review B 82, 075208, 2010). So these values are this method's, and aren't known to be a real contact's.", "properties": {}}, "notes": ["with one cell, the barrier is that of the arrangement found, and another search could give a different one", "every interface is clean and at 0 K; the search lets the outer 3 to 4 Å of each crystal mix, which for a reactive metal can take up most or all of the contact, as that may be only 11 Å thick", "the search is short and can miss the lowest arrangement, and the barriers have no image lowering or band bending", "the k-mesh is shifted to leave out the zone's centre, so states at a band's very edge aren't sampled; a negative barrier means that the Fermi level lies in the band, and its size is rough", "VASP supplied the band edges' small steps from the k-mesh to the true extrema, and the spin–orbit shift", "in choosing the cells, any more or less N than a stoichiometric face has was priced at whichever end of the semiconductor's range of chemical potentials favours it least"], "electron_barrier_eV": 2.93, "hole_barrier_eV": 2.68, "hse06_band_gap_eV": 5.61, "interface_energy_J_per_m2": 2.38, "interface_energy_with_no_reservoir_J_per_m2": 3.4, "values_are": "means over the cells", "cells_without_a_result": 0, "barrier_standard_error_eV": 0.27, "barrier_standard_error_is": "from the 0.27 eV by which such a contact's cells usually scatter", "chemical_potentials_against_the_elements_eV": {"Al": -1.63, "N": -1.63, "Ti": -1.57, "Ir": -0.52}, "cells": [{"contact_face": "(110)", "contact_strains_percent": [5.5, -6.9], "area_angstrom2": 61.8, "formula": "Al72Ir39N72Ti18", "electron_barrier_eV": 2.93, "hole_barrier_eV": 2.68, "interface_energy_J_per_m2": 2.38, "rough_electron_barriers_at_the_semiconductors_upper_and_lower_faces_from_the_field_in_its_middle_eV": [2.75, 3.11], "k_mesh": [4, 4, 1], "largest_force_eV_per_angstrom": 0.115, "relaxation_settled": true, "thickest_mixed_layer_angstrom": 0.0, "contact_atoms": 57, "contact_atoms_over_3.6_angstrom_from_the_semiconductors": 41, "structure_from_the_learned_potential": {"lattice_angstrom": [[6.212, 0.0, 0.0], [0.0, 9.947, 0.0], [2.554, -4.24, 38.257]], "species": ["Ti", "Ti", "Ti", "Ir", "Ir", "Ir", "Ir", "Ir", "Ir", "Ir", "Ir", "Ir", "Ti", "Ir", "Ir", "Ti", "Ti", "Ir", "Ti", "Al", "N", "Al", "N", "N", "Al", "Al", "N", "Al", "N", "N", "Al", "N", "Al", "N", "Al", "N", "Al", "Al", "N", "Al", "N", "Al", "N", "N", "N", "Al", "Al", "N", "N", "Al", "Al", "Al", "N", "Al", "N", "Al", "N", "Al", "N", "Al", "N", "Al", "N", "Al", "N", "Al", "N", "Al", "N", "Al", "N", "Al", "N", "Al", "N", "Al", "N", "Al", "N", "Al", "N", "Al", "N", "Al", "N", "Al", "N", "Al", "N", "Al", "N", "Al", "N", "Al", "N", "Al", "N", "Al", "N", "Al", "N", "Al", "N", "Al", "N", "Al", "N", "Al", "N", "Al", "N", "Al", "N", "Al", "N", "Al", "N", "Al", "N", "Al", "N", "Al", "N", "Al", "N", "Al", "N", "Al", "N", "Al", "N", "Al", "Al", "Al", "Al", "N", "N", "N", "N", "Al", "N", "N", "N", "Al", "Al", "Al", "N", "N", "Al", "Al", "Al", "N", "N", "N", "Al", "N", "Al", "Al", "N", "Al", "N", "Al", "N", "Ti", "Ti", "Ir", "Ir", "Ir", "Ti", "Ti", "Ti", "Ir", "Ir", "Ir", "Ir", "Ir", "Ir", "Ir", "Ir", "Ir", "Ti", "Ti", "Ti", "Ir", "Ir", "Ir", "Ir", "Ir", "Ir", "Ti", "Ti", "Ti", "Ir", "Ir", "Ir", "Ir", "Ir", "Ir", "Ir", "Ir", "Ir"], "cartesian_positions_angstrom": [[0.024, 2.511, -16.357], [2.068, 9.138, -16.262], [4.194, 5.889, -16.247], [4.103, 0.89, -16.274], [-0.01, 7.596, -16.187], [2.08, 4.272, -16.139], [2.055, 1.885, -14.981], [0.018, 9.997, -14.938], [1.976, 6.566, -14.877], [4.396, 3.379, -14.836], [4.094, 8.42, -14.765], [0.313, 4.821, -14.035], [4.214, 0.967, -13.72], [4.209, 5.73, -13.513], [1.991, 9.79, -13.387], [6.131, 7.628, -13.36], [2.46, 3.666, -13.231], [0.15, 2.132, -13.194], [2.888, 7.638, -12.75], [6.202, 4.931, -11.397], [0.019, 8.08, -11.336], [0.072, 0.1, -11.319], [3.032, 3.187, -11.309], [6.189, 3.046, -11.248], [3.205, 5.086, -11.123], [3.022, 9.914, -11.099], [3.115, 8.033, -10.902], [4.61, 2.506, -10.422], [4.647, 0.599, -10.398], [1.535, 5.583, -10.376], [1.525, 2.512, -10.343], [4.772, 5.574, -10.283], [4.744, 7.46, -10.269], [1.52, 0.625, -10.228], [1.486, 7.46, -10.231], [4.641, 3.066, -8.586], [1.548, 4.98, -8.53], [4.666, 9.97, -8.531], [1.546, 3.095, -8.548], [4.688, 4.958, -8.5], [4.7, 8.07, -8.5], [1.531, 9.959, -8.464], [1.522, 8.055, -8.474], [3.114, 5.574, -7.652], [3.109, 0.595, -7.63], [6.199, 2.503, -7.643], [3.099, 2.498, -7.641], [0.011, 5.564, -7.612], [6.194, 0.612, -7.612], [3.118, 7.476, -7.626], [6.208, 7.461, -7.569], [3.11, 0.013, -5.824], [3.108, 8.059, -5.837], [3.106, 4.988, -5.834], [3.106, 3.088, -5.846], [6.207, 0.02, -5.816], [6.211, 8.068, -5.807], [6.215, 4.977, -5.814], [6.208, 3.084, -5.843], [1.553, 7.475, -4.931], [1.553, 5.576, -4.931], [1.553, 2.501, -4.931], [1.553, 0.602, -4.931], [4.659, 7.475, -4.931], [4.659, 5.576, -4.931], [4.659, 2.501, -4.931], [4.659, 0.602, -4.931], [4.659, 0.014, -3.138], [4.659, 8.062, -3.138], [4.659, 4.988, -3.138], [4.659, 3.089, -3.138], [1.553, 0.014, -3.138], [1.553, 8.062, -3.138], [1.553, 4.988, -3.138], [1.553, 3.089, -3.138], [3.106, 7.475, -2.242], [3.106, 5.576, -2.242], [3.106, 2.501, -2.242], [3.106, 0.602, -2.242], [6.212, 7.475, -2.242], [6.212, 5.576, -2.242], [6.212, 2.501, -2.242], [6.212, 0.602, -2.242], [6.212, 0.014, -0.448], [6.212, 8.062, -0.448], [6.212, 4.988, -0.448], [6.212, 3.089, -0.448], [3.106, 0.014, -0.448], [3.106, 8.062, -0.448], [3.106, 4.988, -0.448], [3.106, 3.089, -0.448], [4.659, 7.475, 0.448], [4.659, 5.576, 0.448], [4.659, 2.501, 0.448], [4.659, 0.602, 0.448], [1.553, 7.475, 0.448], [1.553, 5.576, 0.448], [1.553, 2.501, 0.448], [1.553, 0.602, 0.448], [1.553, 0.014, 2.242], [1.553, 8.062, 2.242], [1.553, 4.988, 2.242], [1.553, 3.089, 2.242], [4.659, 0.014, 2.242], [4.659, 8.062, 2.242], [4.659, 4.988, 2.242], [4.659, 3.089, 2.242], [6.212, 7.475, 3.138], [6.212, 5.576, 3.138], [6.212, 2.501, 3.138], [6.212, 0.602, 3.138], [3.106, 7.475, 3.138], [3.106, 5.576, 3.138], [3.106, 2.501, 3.138], [3.106, 0.602, 3.138], [3.106, 0.014, 4.931], [3.106, 8.062, 4.931], [3.106, 4.988, 4.931], [3.106, 3.089, 4.931], [6.212, 0.014, 4.931], [6.212, 8.062, 4.931], [6.212, 4.988, 4.931], [6.212, 3.089, 4.931], [1.548, 7.478, 5.822], [1.548, 5.577, 5.846], [1.554, 2.5, 5.825], [1.552, 0.6, 5.843], [4.664, 7.471, 5.811], [4.663, 5.575, 5.838], [4.658, 2.503, 5.819], [4.66, 0.606, 5.82], [4.662, 9.954, 7.589], [4.679, 4.984, 7.62], [1.536, 4.982, 7.628], [1.552, 9.964, 7.632], [4.674, 8.054, 7.61], [4.656, 3.095, 7.625], [1.542, 8.061, 7.633], [1.555, 3.086, 7.639], [3.115, 7.467, 8.461], [3.135, 0.604, 8.504], [3.112, 5.564, 8.509], [6.184, 0.6, 8.524], [6.202, 2.509, 8.512], [3.115, 2.484, 8.516], [6.206, 7.47, 8.528], [6.209, 5.58, 8.598], [3.139, 8.094, 10.213], [3.113, 4.912, 10.228], [3.169, 9.985, 10.289], [6.157, 9.978, 10.302], [6.199, 3.125, 10.297], [3.117, 3.048, 10.368], [6.189, 8.071, 10.386], [0.007, 5.013, 10.422], [1.565, 0.586, 11.002], [1.615, 7.601, 11.198], [1.491, 2.476, 11.213], [1.633, 5.628, 11.257], [4.587, 7.606, 11.265], [4.597, 5.621, 11.326], [4.735, 2.527, 11.363], [4.664, 0.579, 11.393], [3.026, 5.848, 12.676], [1.45, 0.178, 12.884], [4.828, 4.257, 13.31], [2.606, 8.106, 13.535], [0.402, 2.209, 13.561], [4.603, 0.12, 13.595], [0.312, 6.507, 13.957], [2.616, 3.233, 14.017], [0.487, 8.986, 15.039], [2.52, 0.856, 15.06], [2.588, 5.663, 15.087], [4.557, 7.509, 15.078], [4.68, 2.365, 15.221], [0.394, 4.235, 15.241], [4.609, 9.892, 16.417], [0.503, 6.639, 16.465], [2.534, 3.291, 16.541], [0.486, 1.55, 16.581], [4.609, 4.956, 16.589], [2.526, 8.311, 16.568], [0.486, 4.076, 17.942], [2.558, 0.757, 17.932], [4.612, 7.396, 17.832], [4.608, 2.43, 17.91], [0.451, 9.104, 17.882], [2.517, 5.787, 17.923], [2.556, 3.27, 19.329], [4.627, 9.9, 19.283], [0.467, 6.583, 19.253], [4.611, 4.945, 19.258], [0.486, 1.642, 19.296], [2.53, 8.251, 19.244], [4.623, 2.465, 20.7], [0.469, 9.119, 20.669], [2.55, 5.765, 20.65], [2.588, 0.773, 20.654], [4.64, 7.433, 20.563], [0.474, 4.109, 20.641]]}, "structure_relaxed_in_r2scan": {"lattice_angstrom": [[6.212, 0.0, 0.0], [0.0, 9.947, 0.0], [2.605, -4.202, 38.31]], "species": ["Ti", "Ti", "Ti", "Ir", "Ir", "Ir", "Ir", "Ir", "Ir", "Ir", "Ir", "Ir", "Ti", "Ir", "Ir", "Ti", "Ti", "Ir", "Ti", "Al", "N", "Al", "N", "N", "Al", "Al", "N", "Al", "N", "N", "Al", "N", "Al", "N", "Al", "N", "Al", "Al", "N", "Al", "N", "Al", "N", "N", "N", "Al", "Al", "N", "N", "Al", "Al", "Al", "N", "Al", "N", "Al", "N", "Al", "N", "Al", "N", "Al", "N", "Al", "N", "Al", "N", "Al", "N", "Al", "N", "Al", "N", "Al", "N", "Al", "N", "Al", "N", "Al", "N", "Al", "N", "Al", "N", "Al", "N", "Al", "N", "Al", "N", "Al", "N", "Al", "N", "Al", "N", "Al", "N", "Al", "N", "Al", "N", "Al", "N", "Al", "N", "Al", "N", "Al", "N", "Al", "N", "Al", "N", "Al", "N", "Al", "N", "Al", "N", "Al", "N", "Al", "N", "Al", "N", "Al", "N", "Al", "N", "Al", "Al", "Al", "Al", "N", "N", "N", "N", "Al", "N", "N", "N", "Al", "Al", "Al", "N", "N", "Al", "Al", "Al", "N", "N", "N", "Al", "N", "Al", "Al", "N", "Al", "N", "Al", "N", "Ti", "Ti", "Ir", "Ir", "Ir", "Ti", "Ti", "Ti", "Ir", "Ir", "Ir", "Ir", "Ir", "Ir", "Ir", "Ir", "Ir", "Ti", "Ti", "Ti", "Ir", "Ir", "Ir", "Ir", "Ir", "Ir", "Ti", "Ti", "Ti", "Ir", "Ir", "Ir", "Ir", "Ir", "Ir", "Ir", "Ir", "Ir"], "cartesian_positions_angstrom": [[-0.034, 2.495, -16.403], [2.012, 9.134, -16.333], [4.13, 5.868, -16.269], [4.053, 0.835, -16.249], [-0.054, 7.588, -16.171], [2.027, 4.235, -16.148], [2.005, 1.872, -15.04], [-0.01, 9.958, -14.929], [1.892, 6.521, -14.868], [4.383, 3.41, -14.845], [4.019, 8.402, -14.799], [0.292, 4.8, -13.939], [4.191, 1.01, -13.725], [4.207, 5.809, -13.572], [1.99, 9.871, -13.366], [6.157, 7.703, -13.342], [2.439, 3.618, -13.246], [0.133, 2.118, -13.174], [2.825, 7.677, -12.788], [6.238, 4.93, -11.38], [0.02, 8.098, -11.318], [0.09, 0.125, -11.318], [3.044, 3.206, -11.31], [6.205, 3.049, -11.219], [3.209, 5.107, -11.159], [3.034, 9.918, -11.115], [3.104, 8.031, -10.914], [4.616, 2.514, -10.427], [4.654, 0.608, -10.379], [1.55, 5.592, -10.356], [1.546, 2.516, -10.345], [4.779, 5.581, -10.294], [4.738, 7.467, -10.301], [1.54, 0.636, -10.208], [1.483, 7.469, -10.233], [4.646, 3.074, -8.574], [1.556, 4.988, -8.545], [4.67, 9.973, -8.548], [1.555, 3.103, -8.536], [4.692, 4.967, -8.523], [4.7, 8.072, -8.505], [1.538, 9.963, -8.468], [1.525, 8.064, -8.462], [3.122, 5.578, -7.647], [3.117, 0.599, -7.62], [6.205, 2.507, -7.653], [3.106, 2.501, -7.644], [0.015, 5.568, -7.611], [6.196, 0.615, -7.606], [3.122, 7.48, -7.636], [6.207, 7.466, -7.579], [3.111, 0.013, -5.832], [3.109, 8.06, -5.831], [3.107, 4.99, -5.844], [3.107, 3.09, -5.838], [6.206, 0.02, -5.825], [6.21, 8.068, -5.803], [6.215, 4.978, -5.826], [6.209, 3.085, -5.838], [1.553, 7.475, -4.931], [1.553, 5.576, -4.931], [1.553, 2.501, -4.931], [1.553, 0.602, -4.931], [4.659, 7.475, -4.931], [4.659, 5.576, -4.931], [4.659, 2.501, -4.931], [4.659, 0.602, -4.931], [4.659, 0.014, -3.138], [4.659, 8.062, -3.138], [4.659, 4.988, -3.138], [4.659, 3.089, -3.138], [1.553, 0.014, -3.138], [1.553, 8.062, -3.138], [1.553, 4.988, -3.138], [1.553, 3.089, -3.138], [3.106, 7.475, -2.242], [3.106, 5.576, -2.242], [3.106, 2.501, -2.242], [3.106, 0.602, -2.242], [6.212, 7.475, -2.242], [6.212, 5.576, -2.242], [6.212, 2.501, -2.242], [6.212, 0.602, -2.242], [6.212, 0.014, -0.448], [6.212, 8.062, -0.448], [6.212, 4.988, -0.448], [6.212, 3.089, -0.448], [3.106, 0.014, -0.448], [3.106, 8.062, -0.448], [3.106, 4.988, -0.448], [3.106, 3.089, -0.448], [4.659, 7.475, 0.448], [4.659, 5.576, 0.448], [4.659, 2.501, 0.448], [4.659, 0.602, 0.448], [1.553, 7.475, 0.448], [1.553, 5.576, 0.448], [1.553, 2.501, 0.448], [1.553, 0.602, 0.448], [1.553, 0.014, 2.242], [1.553, 8.062, 2.242], [1.553, 4.988, 2.242], [1.553, 3.089, 2.242], [4.659, 0.014, 2.242], [4.659, 8.062, 2.242], [4.659, 4.988, 2.242], [4.659, 3.089, 2.242], [6.212, 7.475, 3.138], [6.212, 5.576, 3.138], [6.212, 2.501, 3.138], [6.212, 0.602, 3.138], [3.106, 7.475, 3.138], [3.106, 5.576, 3.138], [3.106, 2.501, 3.138], [3.106, 0.602, 3.138], [3.106, 0.014, 4.931], [3.106, 8.062, 4.931], [3.106, 4.988, 4.931], [3.106, 3.089, 4.931], [6.212, 0.014, 4.931], [6.212, 8.062, 4.931], [6.212, 4.988, 4.931], [6.212, 3.089, 4.931], [1.547, 7.477, 5.832], [1.549, 5.576, 5.839], [1.554, 2.499, 5.835], [1.552, 0.599, 5.838], [4.665, 7.47, 5.82], [4.664, 5.574, 5.831], [4.658, 2.502, 5.828], [4.659, 0.604, 5.815], [4.658, 9.956, 7.6], [4.68, 4.983, 7.627], [1.539, 4.982, 7.636], [1.551, 9.965, 7.644], [4.672, 8.055, 7.604], [4.657, 3.093, 7.617], [1.538, 8.06, 7.628], [1.556, 3.084, 7.631], [3.112, 7.468, 8.472], [3.13, 0.605, 8.5], [3.116, 5.565, 8.5], [6.184, 0.6, 8.517], [6.202, 2.507, 8.521], [3.115, 2.484, 8.533], [6.203, 7.471, 8.544], [6.21, 5.582, 8.579], [3.132, 8.105, 10.2], [3.12, 4.909, 10.24], [3.162, 9.988, 10.312], [6.145, 9.98, 10.319], [6.2, 3.13, 10.282], [3.12, 3.043, 10.355], [6.175, 8.071, 10.376], [0.017, 5.015, 10.424], [1.553, 0.577, 11.014], [1.611, 7.615, 11.209], [1.488, 2.475, 11.232], [1.643, 5.644, 11.217], [4.576, 7.577, 11.237], [4.602, 5.612, 11.31], [4.736, 2.52, 11.359], [4.657, 0.584, 11.371], [3.0, 5.856, 12.687], [1.435, 0.214, 12.932], [4.818, 4.273, 13.307], [2.574, 8.072, 13.564], [0.407, 2.276, 13.549], [4.626, 0.168, 13.658], [0.266, 6.453, 13.989], [2.598, 3.272, 14.037], [0.487, 8.967, 15.046], [2.487, 0.891, 15.093], [2.598, 5.683, 15.096], [4.511, 7.567, 15.11], [4.678, 2.387, 15.236], [0.373, 4.233, 15.292], [4.613, 9.945, 16.398], [0.51, 6.673, 16.452], [2.55, 3.348, 16.548], [0.477, 1.596, 16.659], [4.611, 4.99, 16.657], [2.524, 8.344, 16.633], [0.494, 4.03, 18.007], [2.558, 0.735, 17.97], [4.606, 7.388, 17.857], [4.584, 2.447, 17.957], [0.435, 9.108, 17.896], [2.498, 5.788, 17.954], [2.57, 3.307, 19.376], [4.629, 9.953, 19.311], [0.473, 6.635, 19.282], [4.629, 4.988, 19.287], [0.496, 1.668, 19.325], [2.537, 8.273, 19.276], [4.629, 2.434, 20.765], [0.442, 9.136, 20.688], [2.522, 5.792, 20.66], [2.576, 0.771, 20.696], [4.638, 7.411, 20.596], [0.478, 4.071, 20.679]]}}], "notes_on_the_results": {"notes": ["the search could add or remove atoms at the chemical potentials given, as if from a reservoir, and the interface energy includes what that gained; had the two crystals been their only source, with pure elements left over, the same cells would give 3.40 J/m², or less if those elements reacted in turn"]}, "run_times": ["structure search with the learned potential PET-MAD (201 atoms): 912 s on 16 vCPUs (AMD EPYC).", "r²SCAN relaxation in our DFT code (201 atoms): 377 s on 16 vCPUs (Intel Xeon).", "r²SCAN single point in our DFT code (201 atoms): 2,649 s on 16 vCPUs (Intel Xeon)."]}